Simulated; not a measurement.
{"formula": "SrRhBi3", "space_group": "Pmn2_1", "property": "plasma frequency and Fermi velocity", "method": {"name": "r²SCAN+rVV10", "program": "The DFT code and BoltzTraP2 26.3.1", "known_error": "In our tests on 28 metals, its plasma frequencies missed the measured ones by 13% in the median and were mostly too high, most of all in the magnets Fe and FeSn, at 1.7 and 2.6 times the measured."}, "notes": ["BoltzTraP2 interpolated the bands from 840 irreducible k-points. The sums over the Fermi surface are at 300 K, without spin–orbit coupling. The plasma frequency is Drude's, unscreened. All electrons are taken to have one mean free path λ, which isn't calculated. Correlations that make electrons heavier are left out."], "structure": {"cell": {"a": 7.043, "b": 6.314, "c": 6.438}, "sites": [["Sr", "2a", 0, 0.1461, 0], ["Rh", "2a", 0, 0.5962, 0.2483], ["Bi", "2a", 0, 0.8891, 0.545], ["Bi", "4b", 0.2461, 0.3318, 0.4445]], "relaxed_in": "r²SCAN+rVV10", "starting_structure": "a calculated one from the Alexandria database"}, "values": {"plasma_frequency_eV": 3.06, "rms_fermi_velocity_1e5_m_per_s": 4.24, "resistivity_times_mean_free_path_1e-16_ohm_m2": 25.4, "lowest_plasma_frequency_eV": 2.91, "highest_plasma_frequency_eV": 3.17, "resistivity_times_mean_free_path_along_best_axis_1e-16_ohm_m2": 23.8, "resistivity_times_mean_free_path_along_worst_axis_1e-16_ohm_m2": 29.1}, "ground_state": {"method": "r²SCAN+rVV10", "program": "dft", "energy_above_hull_meV_per_atom": 85, "magnetic_order": "none"}, "notes_on_the_results": {"notes": ["The plasma frequency is 3.17 eV along c, 3.09 along a and 2.91 along b, with a root mean square of 3.06. On their own k-mesh, these sums have 0.57 states per eV and atom at the Fermi level.", "The resistivity times λ is 23.8 × 10⁻¹⁶ Ω m² along a, 23.9 along c and 29.1 along b, with a harmonic mean of 25.4."]}, "run_times": {"this_property": ["r²SCAN+rVV10 single point with band energies, 7 runs (10 atoms, 160 k-points): from 14 s (bands at 135 k-points) to 58 s (bands at 320 k-points) on 16 vCPUs, summing to 3.7 min.", "BoltzTraP2, band interpolation and Boltzmann transport, 4 runs (10 atoms, 4 bands): from 4 s (330 irreducible k-points) to 10 s (840 irreducible k-points) on 4 vCPUs (Intel Xeon), summing to 24 s.", "Together these used 60 vCPU-minutes."]}}